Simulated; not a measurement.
{"title": "CF₄ breaking its C–F bond, on bare monoclinic WO₃(001)", "sort": "an etchant's dissociation", "process": "chemical etching, by neutral molecules or atoms in a vacuum, with no ions, light or solvent", "equation": "the surface + CF₄(g) → CF₃ (on 1 O) + F (on 1 W)", "notation": "A star marks an atom that is bound to the rest of the solid, a dot a dangling bond, and (g) one molecule or atom in the gas.", "surface": "bare monoclinic WO₃(001).", "molecules": ["CF₄, carbon tetrafluoride"], "series": [{"series": "A molecule breaks one of its bonds on a bare surface (the surface: bare monoclinic WO₃(001))", "what_changes": "the etchant", "here": "CF₄"}, {"series": "A molecule breaks one of its bonds on a bare surface (the etchant: CF₄)", "what_changes": "the surface and its site", "here": "bare monoclinic WO₃(001)"}], "method": {"slab": "The slab was cut from the bulk crystal, with 4 layers of octahedra, of which the lowest 2 are held. Half of the outer W keep their upright O. Its back is bare and relaxed. For this record DFT relaxed all but the 64 held atoms of the slab's 128 (W₃₂O₉₆), in a periodic cell of 10.42 by 10.42 Å at 90° (1.08 nm²) that is 32.5 Å high.", "dft": "Plane-wave PAW DFT, with a cutoff of 570 eV (around which the plane waves fade out), a 2×2 mesh of k-points shifted from Γ by 0.5 and 0.5 of a step, Gaussian smearing of 0.01 eV and a dipole correction. Each gas is one molecule in a box, at the same cutoff. Structures were converged on r²SCAN+rVV10's own forces, to 0.03 eV/Å unless a doubt says otherwise, by our optimiser, in which a learned potential only chooses the next point. Each energy is then a single point with a search for lower electronic states, magnetic ones included. The values in HSE06-D3(BJ), rev-vdW-DF2, RPBE and ωB97M-V are such single points on r²SCAN+rVV10's structures, and not those methods' own minima or saddles. RPBE has no dispersion term, so can put a state that dispersion binds, as it does a large adsorbed molecule, far too high.", "search": "Paths were searched with the potential PET-MAD (PET-MAD-S 1.6, learned from r²SCAN without spin), with D3(BJ) added. From 9 choices of reacting atoms it relaxed 112 poses with the bonds half made, tried to climb from 16 of them to saddles, and drove the bonds from 10 other starts, and found 16 paths, repeats included. 3 of the lowest paths were then tried in DFT. The record gives one that runs downhill from the gas if there is one, and otherwise the lowest, preferring those without side reactions. Each saddle has a negative curvature in DFT, and was followed down on both sides. A lower path, or another reaction altogether, may exist. Any barrier between the gas and the path's start wasn't searched for in DFT. Beside those counts, a second search from 40 new starts, with another learned potential, offered DFT two further paths. The lowest product was sought from poses of the whole gas, and then by 425 relaxations in another learned potential, with the fragments set down at random sites or as in like cases' products. DFT relaxed 4 of the forms that those searches gave. The times that are listed leave out those searches' runs on the potentials.", "zero_point_terms": "They are harmonic, from the vibrations of 13 atoms at and around the reacting bonds, with all the others held.", "warnings": "The optimiser's points go through the program's interface for dynamics, which can warn of a trajectory's energy whenever the search jumps to an unrelated structure. A real change of electronic state at a given structure shows against its single point, and is then listed as a doubt."}, "known_errors": ["This sort of step hasn't been checked against measurements. Where 17 saddles from the same search were set against experiments, mostly for small molecules on silicon and metals, r²SCAN+rVV10's energy from the gas was off by 0.38 eV on average (70% of their mean size), and too low in 16.", "In a random 44 steps with a whole barrier, a harder search from another seed moved that by a mean 0.04 eV (3%), and lowered no highest saddle by over 0.05 eV, but in two it found only a barrier 0.3 or 0.5 eV (5 or 48%) higher. Of eight with a partial or stray path, it lowered one by 1.05 eV (75% of those barriers' mean). Of 11 with no barrier, it gave a saddle in one. ", "Energies are electronic ones, extrapolated to no smearing, with no zero-point, thermal or entropy terms and no spin–orbit coupling. They hold for this slab and coverage, and the slab's size wasn't varied for this case.", "The usual search tries only some starts, at nearby pairs of sites, so for a dissociation it can miss a much easier route, such as an attack from another side or by a farther atom."], "doubts": ["The crystal's relaxed lattice is up to 2.5% from the measured one (Acta Cryst. B 25, 1420), and the slab's W planes lie 3 to 4% further apart than in that relaxed crystal.", "Some of these results are doubtful; see the notes after them."], "reacting_bonds": {"mechanism_searched": "One C–F bond parts. The halves were drawn towards open atoms of the surface, but are free to end anywhere, or to part further.", "site_and_mechanism": "with F drawn to W and C to O", "bonds_to_break": ["F130–C129"], "pairs_that_the_search_drew_together": ["W107–F130", "O127–C129"]}, "outcome": "One saddle was found on the path.", "values": [{"quantity": "barrier", "definition": "The energy of the saddle less that of the path's start.", "eV": {"r²SCAN+rVV10": 2.53, "HSE06-D3(BJ)": 3.05, "rev-vdW-DF2": 2.49, "RPBE": 2.85, "ωB97M-V": 2.67}, "agreement": "The slab's 4 methods with dispersion span 0.56 eV, or 22% of r²SCAN+rVV10's value.", "zero_point_term_to_add_eV": {"r²SCAN+rVV10": -0.01}}, {"quantity": "saddle's energy from the gas", "definition": "The energy of the saddle less that of the reactants apart. It's negative where the saddle lies below the gas's level.", "eV": {"r²SCAN+rVV10": 2.12, "HSE06-D3(BJ)": 2.8, "rev-vdW-DF2": 2.24, "RPBE": 3.14, "ωB97M-V": 2.3}, "agreement": "The slab's 4 methods with dispersion agree on the sign, and span 0.68 eV, or 32% of r²SCAN+rVV10's value. RPBE, without dispersion, has the same sign as r²SCAN+rVV10.", "zero_point_term_to_add_eV": {"r²SCAN+rVV10": 0.01}}, {"quantity": "reverse barrier", "definition": "The energy of the saddle less that of intermediate 1.", "eV": {"r²SCAN+rVV10": 2.76, "HSE06-D3(BJ)": 2.82, "rev-vdW-DF2": 2.59, "RPBE": 2.27, "ωB97M-V": 2.77}, "agreement": "The slab's 4 methods with dispersion span 0.23 eV, or 8% of r²SCAN+rVV10's value.", "zero_point_term_to_add_eV": {"r²SCAN+rVV10": -0.02}}, {"quantity": "largest rise", "definition": "Each method's own largest rise from one state to a later one, between the reactants and the products, among the states that it calculated. In r²SCAN+rVV10 it's from the path's start to the saddle.", "eV": {"r²SCAN+rVV10": 2.53, "HSE06-D3(BJ)": 3.05, "rev-vdW-DF2": 2.49, "RPBE": 3.14, "ωB97M-V": 2.67}, "agreement": "The slab's 4 methods with dispersion span 0.56 eV, or 22% of r²SCAN+rVV10's value.", "zero_point_term_to_add_eV": {"r²SCAN+rVV10": -0.01}}, {"quantity": "adsorption energy", "definition": "The energy of the path's start less that of the reactants apart. It's negative where the gas binds, before it reacts. Only places near the reacting sites were searched.", "eV": {"r²SCAN+rVV10": -0.41, "HSE06-D3(BJ)": -0.25, "rev-vdW-DF2": -0.25, "RPBE": 0.29, "ωB97M-V": -0.37}, "agreement": "The slab's 4 methods with dispersion agree on the sign, and span 0.16 eV, or 39% of r²SCAN+rVV10's value. RPBE, without dispersion, has the opposite sign to r²SCAN+rVV10.", "zero_point_term_to_add_eV": {"r²SCAN+rVV10": 0.02}}, {"quantity": "reaction energy", "definition": "The energy of the path's end less that of the reactants apart. It's negative where the step releases energy. The product is the minimum in which this path ends, and may not be the lowest.", "eV": {"r²SCAN+rVV10": -0.64, "HSE06-D3(BJ)": -0.01, "rev-vdW-DF2": -0.35, "RPBE": 0.88, "ωB97M-V": -0.47}, "agreement": "The slab's 4 methods with dispersion agree on the sign, and span 0.63 eV, or 98% of r²SCAN+rVV10's value. RPBE, without dispersion, has the opposite sign to r²SCAN+rVV10.", "zero_point_term_to_add_eV": {"r²SCAN+rVV10": 0.03}}], "rate_constants": {"about": "log₁₀ of rates in s⁻¹ over one saddle at one site, by harmonic transition-state theory. Each takes its method's energies, and r²SCAN+rVV10's quantum vibrations of the atoms that the zero-point terms cover, with those under 50 cm⁻¹ raised to that. The spread is that of the methods with dispersion. It isn't the whole error, since tunnelling, other paths, anharmonic motion and the other atoms' entropy are left out. None is given where a barrier is too low for the theory, or from a molecule that the method binds by under 3kT. They haven't been checked against measurements, and aren't rates of growth or etching.", "tables": [{"of": "From the gas over the saddle. It's for a free site and an ideal gas at 1 Torr, and holds while adsorbed molecules mostly desorb again. None is given where they would mostly fill the site.", "rates": [{"celsius": 25, "log10_per_second": {"r²SCAN+rVV10": -35.2, "HSE06-D3(BJ)": -46.7, "rev-vdW-DF2": -37.1, "RPBE": -52.4, "ωB97M-V": -38.2}, "spread_in_decades": 11.5}, {"celsius": 250, "log10_per_second": {"r²SCAN+rVV10": -19.3, "HSE06-D3(BJ)": -25.9, "rev-vdW-DF2": -20.4, "RPBE": -29.1, "ωB97M-V": -21.0}, "spread_in_decades": 6.6}, {"celsius": 600, "log10_per_second": {"r²SCAN+rVV10": -10.7, "HSE06-D3(BJ)": -14.6, "rev-vdW-DF2": -11.3, "RPBE": -16.5, "ωB97M-V": -11.7}, "spread_in_decades": 3.9}]}, {"of": "From the path's start over the saddle. The molecule can desorb instead, so this doesn't rank gases by how readily they react.", "rates": [{"celsius": 25, "log10_per_second": {"r²SCAN+rVV10": -30.8, "HSE06-D3(BJ)": -39.7, "rev-vdW-DF2": -30.1, "RPBE": null, "ωB97M-V": -33.2}, "spread_in_decades": 9.6}, {"celsius": 250, "log10_per_second": {"r²SCAN+rVV10": -12.5, "HSE06-D3(BJ)": -17.5, "rev-vdW-DF2": -12.1, "RPBE": null, "ωB97M-V": -13.8}, "spread_in_decades": 5.4}, {"celsius": 600, "log10_per_second": {"r²SCAN+rVV10": -2.7, "HSE06-D3(BJ)": -5.7, "rev-vdW-DF2": null, "RPBE": null, "ωB97M-V": -3.5}}]}, {"of": "Backwards from intermediate 1 over the saddle.", "rates": [{"celsius": 25, "log10_per_second": {"r²SCAN+rVV10": -33.4, "HSE06-D3(BJ)": -34.4, "rev-vdW-DF2": -30.4, "RPBE": -25.0, "ωB97M-V": -33.6}, "spread_in_decades": 4.0}, {"celsius": 250, "log10_per_second": {"r²SCAN+rVV10": -13.3, "HSE06-D3(BJ)": -13.8, "rev-vdW-DF2": -11.6, "RPBE": -8.5, "ωB97M-V": -13.4}, "spread_in_decades": 2.2}, {"celsius": 600, "log10_per_second": {"r²SCAN+rVV10": -2.5, "HSE06-D3(BJ)": -2.9, "rev-vdW-DF2": -1.5, "RPBE": 0.3, "ωB97M-V": -2.6}, "spread_in_decades": 1.4}]}]}, "notes": ["Where two minima follow each other on the path, the saddle between them wasn't located. They can differ in conformation or in bonding.", "A separate search over sites and conformers found no product of this equation alone that lies more than 0.05 eV below this path's.", "HSE06-D3(BJ)'s values are less sure, since the program warned of the surface before the step, the path's start, the saddle, intermediate 1 and the path's end (dispersion reference change).", "D3's coefficients for W switch near these structures, by a step of about 0.15 eV for each such atom, so HSE06-D3(BJ)'s values, and any that build on them, are less sure."], "states": {"about": "All of these are r²SCAN+rVV10's, unless a key names another method. An atom's number is its place in the cell, and a bonded neighbour is any atom within about 1.3 times the sum of the covalent radii, which at a saddle can be a mere contact. Energies count from the surface before the step, with any arriving gas far away. An imaginary wavenumber is from DFT's curvature along a direction that the optimiser's model gave, so its size is a lower limit. Stiff vibrations are the harmonic ones above 1300 cm⁻¹, of the atoms around the reacting bonds alone. A slab's gap and edges are those of the whole thin slab at its k-points, surface states and underside included, so they aren't the material's own. Those points omit Γ, so they can overstate even the slab's gap, and serve only to compare states. Where a molecule has no bound empty level, its LUMO is a state of its box. The dipole is the whole cell's, and is positive where its positive end is on top.", "in_order": [{"state": "the surface before the step", "is": "a minimum", "bonded_neighbours_Å": {"W107": "O95 1.73, O101 1.85, O121 1.87, O105 1.90, O123 1.92", "O127": "W115 1.69"}, "bader_charges_e": {"W107": 3.13, "O127": -0.79}, "gap_eV": {"r²SCAN+rVV10": 2.05, "HSE06-D3(BJ)": 2.95}, "band_edges_from_the_vacuum_eV": {"r²SCAN+rVV10": {"highest_filled": -8.37, "lowest_empty": -6.32}, "HSE06-D3(BJ)": {"highest_filled": -9.12, "lowest_empty": -6.17}}, "dipole_e_Å": -0.01}, {"state": "the arriving gas", "is": "a molecule of CF₄", "lengths_Å": {"F130–C129": 1.32}, "bonded_neighbours_Å": {"C129": "F131 1.32, F130 1.32, F133 1.32, F132 1.32", "F130": "C129 1.32"}, "bader_charges_e": {"C129": 2.66, "F130": -0.66}, "homo_lumo_gap_eV": {"r²SCAN+rVV10": 10.81, "HSE06-D3(BJ)": 11.9}}, {"state": "the path's start", "is": "a minimum", "energy_eV": -0.41, "lengths_Å": {"F130–C129": 1.36, "W107–F130": 2.63, "O127–C129": 3.62}, "bonded_neighbours_Å": {"W107": "O95 1.73, O101 1.85, O121 1.88, O105 1.89, O123 1.92", "O127": "W115 1.69", "C129": "F132 1.31, F133 1.31, F131 1.32, F130 1.36", "F130": "C129 1.36"}, "bader_charges_e": {"W107": 3.14, "O127": -0.8, "C129": 2.66, "F130": -0.67, "sum over the atoms from the gas": 0.0}, "gap_eV": {"r²SCAN+rVV10": 2.06, "HSE06-D3(BJ)": 2.95}, "dipole_e_Å": 0.15}, {"state": "the saddle", "is": "a saddle", "energy_eV": 2.12, "lengths_Å": {"F130–C129": 2.39, "W107–F130": 2.01, "O127–C129": 2.4}, "imaginary_wavenumber_per_cm": 176, "stiff_vibrations_per_cm": [1536, 1587], "bonded_neighbours_Å": {"W107": "O95 1.76, O121 1.83, O101 1.85, O123 1.97, O105 2.01, F130 2.01", "O127": "W115 1.73", "C129": "F131 1.25, F133 1.25, F132 1.25", "F130": "W107 2.01"}, "bader_charges_e": {"W107": 3.22, "O127": -0.91, "C129": 2.67, "F130": -0.71, "sum over the atoms from the gas": 0.1}, "gap_eV": {"r²SCAN+rVV10": 1.52, "HSE06-D3(BJ)": 2.57}, "dipole_e_Å": 1.06}, {"state": "intermediate 1", "is": "a minimum", "energy_eV": -0.64, "lengths_Å": {"F130–C129": 4.01, "W107–F130": 1.91, "O127–C129": 1.32}, "bonded_neighbours_Å": {"W107": "O95 1.79, O121 1.81, O101 1.90, O123 1.92, O105 2.07, F130 1.91", "O127": "C129 1.32, W115 1.93", "C129": "F133 1.32, F132 1.33, F131 1.40, O127 1.32", "F130": "W107 1.91"}, "bader_charges_e": {"W107": 3.24, "O127": -1.18, "C129": 2.55, "F130": -0.65, "sum over the atoms from the gas": -0.07}, "gap_eV": {"r²SCAN+rVV10": 1.91, "HSE06-D3(BJ)": 2.81}, "dipole_e_Å": -0.25}, {"state": "the path's end", "is": "a minimum", "energy_eV": -0.64, "lengths_Å": {"F130–C129": 3.99, "W107–F130": 1.91, "O127–C129": 1.32}, "bonded_neighbours_Å": {"W107": "O95 1.79, O121 1.81, O101 1.91, O123 1.91, O105 2.07, F130 1.91", "O127": "C129 1.32, W115 1.93", "C129": "F131 1.32, F133 1.33, F132 1.40, O127 1.32", "F130": "W107 1.91"}, "bader_charges_e": {"W107": 3.24, "O127": -1.18, "C129": 2.55, "F130": -0.65, "sum over the atoms from the gas": -0.07}, "gap_eV": {"r²SCAN+rVV10": 1.91, "HSE06-D3(BJ)": 2.8}, "dipole_e_Å": -0.25}]}, "structures": {"about": "Positions in Å of the reacting groups and the atoms that hold them, with the vacuum along +z. The minima and saddles are r²SCAN+rVV10's. The slab is periodic in its plane, so two bonded atoms may be printed a cell apart.", "the path's start": "O95 9.04 6.12 17.76; O101 10.84 7.30 19.57; O105 10.58 4.70 19.64; W107 9.40 6.16 19.44; W115 12.04 3.57 20.17; O121 8.27 7.54 20.04; O123 8.06 4.96 20.15; O127 11.75 3.51 21.83; C129 9.18 5.74 23.06; F130 9.93 6.19 22.02; F131 7.96 6.21 22.92; F132 9.18 4.43 23.05; F133 9.72 6.19 24.17", "the saddle": "O95 9.03 6.20 17.75; O101 10.89 7.36 19.38; O105 10.59 4.66 19.29; W107 9.40 6.27 19.47; W115 11.92 3.65 20.00; O121 8.25 7.60 19.99; O123 8.05 4.94 20.04; O127 11.43 3.71 21.66; C129 9.73 4.47 23.17; F130 9.99 6.03 21.37; F131 8.62 5.00 22.98; F132 9.71 3.22 23.32; F133 10.66 5.13 23.67", "the path's end": "O95 9.11 6.19 17.74; O101 10.92 7.33 19.41; O105 10.58 4.62 19.32; W107 9.34 6.26 19.52; W115 12.01 3.64 19.72; O121 8.28 7.67 19.95; O123 7.98 4.98 19.94; O127 11.47 3.31 21.55; C129 11.08 2.29 22.27; F130 9.90 5.98 21.32; F131 10.79 2.65 23.50; F132 9.90 1.72 21.76; F133 11.96 1.29 22.30"}, "notes_on_the_results": {"doubts": ["Another proposed path, which might be lower, came to nothing in DFT. The path has a hump, at which no saddle was found."]}, "run_times": ["search for the step's paths with the learned potential PET-MAD and D3(BJ) (133 atoms): 4,430 s on 16 vCPUs (AMD EPYC).", "starts for a second search with the learned potential PET-MAD and D3(BJ) (133 atoms): 507 s on 8 vCPUs (AMD EPYC).", "searches for saddles and their ends with a learned potential, and not DFT (133 atoms): 38 s on one shared H100.", "single points on a second search's paths with the learned potential PET-MAD and D3(BJ) (133 atoms): 202 s on 4 vCPUs (AMD EPYC).", "r²SCAN+rVV10 relaxation, with the learned potential PET-MAD choosing the steps, 9 runs (128 to 133 atoms): 192 to 421 s each on 16 vCPUs (AMD EPYC, AMD EPYC 9755, Intel Xeon).", "r²SCAN+rVV10 single point, with a search for lower electronic states, 13 runs (128 to 133 atoms): 327 to 741 s each on 16 vCPUs (AMD EPYC, AMD EPYC 9755, Intel Xeon, Intel Xeon 6975P-C).", "r²SCAN+rVV10 relaxation of a molecule in the DFT code, with the learned potential PET-MAD choosing the steps (5 atoms): 15 s on 8 vCPUs (AMD EPYC).", "r²SCAN+rVV10 single point of a molecule in the DFT code, with a search for lower electronic states (5 atoms): 16 s on 8 vCPUs (AMD EPYC).", "r²SCAN+rVV10 search for saddles and their ends in the DFT code, with the learned potential PET-MAD choosing the steps (133 atoms): 13,495 s on 16 vCPUs (AMD EPYC).", "rev-vdW-DF2 single point of a molecule in the DFT code, with a search for lower electronic states (5 atoms): 10 s on 8 vCPUs (AMD EPYC).", "RPBE single point of a molecule in the DFT code, with a search for lower electronic states (5 atoms): 5 s on 8 vCPUs (AMD EPYC).", "HSE06-D3(BJ) single point of a molecule in the DFT code, with a search for lower electronic states (5 atoms): 13 s on 8 vCPUs (AMD EPYC).", "ωB97M-V single point of a molecule in the DFT code, with a search for lower electronic states (5 atoms): 56 s on 8 vCPUs (AMD EPYC).", "rev-vdW-DF2 single point, with a search for lower electronic states (128 atoms): 258 s on 16 vCPUs (AMD EPYC 9755).", "RPBE single point, with a search for lower electronic states (128 atoms): 170 s on 16 vCPUs (Intel Xeon 6975P-C).", "HSE06-D3(BJ) single point, with a search for lower electronic states (128 atoms): 37 s on one H100.", "ωB97M-V single point, with a search for lower electronic states (128 atoms): 99 s on one H100.", "rev-vdW-DF2 single points on 4 structures in the DFT code, with a search for lower electronic states (133 atoms): 859 s on 16 vCPUs (Intel Xeon).", "RPBE single points on 4 structures in the DFT code, with a search for lower electronic states (133 atoms): 551 s on 16 vCPUs (Intel Xeon).", "HSE06-D3(BJ) single points on 4 structures in the DFT code, with a search for lower electronic states (133 atoms): 159 s on one H100.", "ωB97M-V single points on 4 structures in the DFT code, with a search for lower electronic states (133 atoms): 472 s on one H100.", "r²SCAN+rVV10 force constants by finite differences in the DFT code, 5 runs (128 to 133 atoms): 1,733 to 4,666 s each on 16 vCPUs (Intel Xeon).", "r²SCAN+rVV10 force constants by finite differences in the DFT code (5 atoms): 65 s on 8 vCPUs (AMD EPYC)."]}